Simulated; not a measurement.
{"formula": "Ag2Cr2O7", "space_group": "P-1", "property": "band gap", "method": {"name": "HSE06, without phonons or spin–orbit coupling, but for the values that name the coupling", "program": "dft", "known_error": "We have no test on chromates, and in our tests on 35 oxides of other early transition metals with wide gaps, HSE06 lay 1.0 eV above the measured edge of absorption on average."}, "notes": ["The chromate ion also absorbs light below this gap, by an excitation within the ion, so the gap is no edge of absorption.", "HSE06's band edges were sought on its k-mesh, at points where the ground state's bands lie at or near their edges, and where its own levels pointed to a narrower gap. So a place that symmetry doesn't fix is usually taken from those bands, and is only rough.", "Coordinates of k are in the reciprocal axes of the conventional cell."], "structure": {"cell": {"a": 6.529, "b": 6.843, "c": 7.091, "alpha": 91.83, "beta": 112.16, "gamma": 94.39}, "sites": [["Ag", "2i", 0.2327, 0.1306, 0.4544], ["Ag", "2i", 0.2549, 0.6505, 0.181], ["Cr", "2i", 0.2555, 0.1594, 0.9809], ["Cr", "2i", 0.3, 0.6559, 0.6852], ["O", "2i", 0.0463, 0.6394, 0.6637], ["O", "2i", 0.1278, 0.3508, -0.0031], ["O", "2i", 0.1666, 0.0674, 0.7485], ["O", "2i", 0.231, 0.0016, 0.1398], ["O", "2i", 0.343, 0.7955, 0.5174], ["O", "2i", 0.3882, 0.4424, 0.6659], ["O", "2i", 0.4609, 0.7566, 0.9358]], "relaxed_in": "r²SCAN", "starting_structure": "a measured one from the Crystallography Open Database"}, "values": {"band_gap_eV": 2.45, "gap_type": "indirect", "valence_top_at": "near k = (−0.06, 0.08, 0.36)", "conduction_bottom_at": "Γ", "least_direct_gap_eV": 2.49, "least_direct_gap_at": "near k = (−0.06, 0.08, 0.29)", "band_gap_with_spin_orbit_eV": 2.42}, "ground_state": {"method": "r²SCAN", "program": "dft", "energy_above_hull_meV_per_atom": 0, "band_gap_eV": 1.46, "magnetic_order": "none"}, "notes_on_the_results": {"notes": ["The gap with spin–orbit coupling is HSE06's, less the 0.03 eV that the coupling takes from the gap in r²SCAN on this structure."]}, "run_times": {"this_property": ["HSE06 single point with band energies (22 atoms, 60 k-points, bands at 4 k-points): 41 s on 32 vCPUs (AMD EPYC).", "r²SCAN+SOC single point with band energies (22 atoms, 36 k-points, with a search for the band edges over many further k-points): 31 s on 16 vCPUs (AMD EPYC).", "Together these used 30 vCPU-minutes.", "Of these, the runs added for a study of the band edges with spin–orbit coupling (methods run: r²SCAN+SOC) used 8.3 vCPU-minutes.", "A calculation may also rest on runs that weren't added for it."]}}